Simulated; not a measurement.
{"property": "capture of carriers at a defect's level", "host": "monoclinic HfO₂", "formula": "HfO2", "space_group": "P2_1/c", "defect": "Nb on a site of Hf next to a vacancy of O", "symbol": "Nb_Hf–v_O", "level": "(-2/-3)", "lies_on": "site 1 of O's 2 kinds (4 Hf at a mean 2.20 Å in the crystal)", "method": "Every value is calculated by DFT, and not measured, in our plane-wave PAW DFT code. Each is under its method's name: the screened hybrid HSE06; DD-r²SCAN, which is r²SCAN with a share of 1/ε∞ = 0.22 of unscreened exact exchange; the middle-range hybrid HISS; or plain r²SCAN, whose gap is too narrow. The cell has 144 sites, on r²SCAN's lattice, with one mean-value k-point and smooth cutoffs centred on 510 eV (HSE06 and HISS) and 540 eV (DD-r²SCAN and r²SCAN). Each charge's start came from a search of many sites, shapes and spins in r²SCAN and HSE06, on an earlier build. HSE06 relaxed those starts. To find two states that a downhill path joins, one charge's structure is then given the other charge and relaxed. Each method relaxed both states at those spins, and followed each along the line through the minima, with closed shells kept unpolarised. Lower electronic states were searched for at both minima's structures, and not at the other points. The points take a looser SCF tolerance than the default, which moved a test's energy by under 0.2 meV. Where the carrier leaves its orbital on the defect, the difference of the two curves is extended as a straight line. Levels have Kumagai and Oba's correction (Phys. Rev. B 89, 195205), and count from that method's own band edges. The ions beyond the cell are added, as a second vibration that a point charge displaces, to the relaxation energies, Huang–Rhys factors, light, barriers and cross-sections. Cross-sections follow Alkauskas, Yan and Van de Walle (Phys. Rev. B 90, 075202), on each method's anharmonic curves. All take HSE06's electron–phonon coupling with the bands within 26 meV of the edge, uncorrected for the cell's charge, and a point charge's Sommerfeld factor at HSE06's harmonic mean mass. That analysis is by our own code. There is no spin–orbit coupling, dispersion term, vibrational entropy or narrowing of the gap by vibrations.", "lab_check": {"result": "This kind missed most of the marks that were set before it was compared with measurements. Only its levels passed. The figures are HSE06's, mostly for Si, Ge and GaN, and no gate oxide or silicon nitride was checked.", "levels": "Passed in HSE06 and DD-r²SCAN, and missed in the other two. 55 of 57 were found, and missed by 0.13 eV on average (10% of the gap), and by up to 0.67. DD-r²SCAN's missed by 0.13, HISS's by 0.18 and r²SCAN's by 0.28. Differences within a host missed by 0.14 eV, which is 90% of their mean size, though those over 0.2 eV had the right sign in 93% of pairs. The only three in oxides (Ga₂O₃ and ZnO) were all about 0.4 eV too shallow (34 to 71% of their depth). HSE06's gaps of GaN and AlN are 8% too narrow, and the other hybrids' 5 to 16% too wide. Oxides' gaps may be further off.", "relaxation_energies": "Missed. 20 were too large by 0.17 eV on average (53% of the measured mean), as an offset and not a factor, and the other hybrids' were larger still. In GaN about 0.07 eV of that comes from how the measured ones are defined. Changes within a host were good to 28%, and those over 0.1 eV had the right sign in 96% of pairs. Ten phonon energies were 37% too low, largely as they leave out the ions beyond the cell.", "light": "Missed. All 16 energies were too low, by 0.45 eV on average (17%; DD-r²SCAN's missed by 12% and HISS's by 11%) and by up to 1.3 in ZnO, though changes over 0.2 eV within a host all had the right sign. Ten widths in GaN were within 11% on average, but their order was unreliable.", "cross_sections": "Missed badly. 30 of 44 got a value. The 16 that release under three times their relaxation energy were off by a median factor of 10, and by up to 10⁵. The other 14 were off by a median factor of about 6,000, and by up to 10¹⁰ or more, nearly all too low, as were all 7 at attractive centres.", "barriers": "Missed. The cross-sections' own had a value for only 11, which missed by 0.02 eV on average, or as much as their size. Of the 16 classical barriers on the curves, 8 were under 0.1 eV, and the rest were 0.12 to 2.3 eV. So a high barrier or a small cross-section here doesn't show that the real capture is slow."}, "known_error": "A random sample, of 69 levels of 25 defects, was repeated in HSE06 in a cell about twice as large, at one k-point. In gaps over 2 eV the levels moved by 0.3% of the gap on average, the relaxation energies by 1.5% of their mean and the barriers by 5% of theirs. In narrower gaps those were 1.3%, 7% and 27%, the last mostly in a few cases. Cross-sections typically moved under twofold, but at worst by over 10⁵ (in Ge). By the later, fuller set of those repeats, about one in nine distances between the minima, and one in seven Huang–Rhys factors, moved by 10% or more. Searching 26 crossings in all coordinates changed their barriers by about 20% of their mean, and lowered 5 by over 0.1 eV. In a small cell, VASP's HSE06 repeated 172 sums of the two relaxation energies to 0.3% of their mean in the wider gaps, and to 0.5% in the narrower. In one more it ended in another electronic state, and was 55% higher. A barrier that rests on an extended curve is rough. Searching 61 defects again, with three times the random moves, found a lower state at 7 of their 183 stable charges (4%).", "definitions": "Q is the mass-weighted distance along the straight line from the higher charge's minimum (x = 0) to the lower's (x = 1). A charge's relaxation energy is its energy at the other's structure above its own minimum. Its phonon energy is from the cell's curvature along Q about that minimum, and its Huang–Rhys factor counts the phonons in its relaxation. A barrier on the curves is the least classical energy at which the two states meet, with the carrier at its band's edge. Tunnelling or a crossing off the line can make a real activation energy far lower, and a repulsive centre's field adds to it. Marcus's is (released − λ)²/4λ, for the mean relaxation energy λ, where the two are within twofold. A capture is inverted if it releases more than the final charge's relaxation energy. Light's energies are vertical ones, between the level and that band's edge. They're given where they lie in the gap and both charges keep the carrier on the defect, and don't show that it glows. A width is at half height, for a Gaussian. It takes one vibration along the line for all those in the cell, and so is narrower than they would give wherever soft and stiff ones both take part. A cross-section is for direct capture by many phonons alone, into one final structure, and is the coefficient over √(3kT/m), with the density-of-states mass. It leaves out capture through excited or hydrogen-like states, other vibrations, Auger capture and light, so a real one can be far larger. The carrier is taken to be in its band, though many oxides trap holes by themselves. A host's atom between the sites, with an empty site beside it, has sometimes just swung aside by about 1 Å, with its bonds whole. A small v is a vacancy.", "notes_with_values_in_HSE06_unless_they_name_another_method": ["In this host HSE06 traps a hole with no defect, about 0.11 eV from its band's edge. So a defect binds one only by as much as its level is deeper than that.", "Some of these results are doubtful; see the notes after them."], "band_gap_eV": {"HSE06": 5.72, "DD-r²SCAN": 6.58, "HISS": 6.58, "r²SCAN": 4.59}, "level_above_valence_band_eV": {"HSE06": 5.73, "DD-r²SCAN": 6.24, "HISS": 6.52, "r²SCAN": 4.84}, "distance_between_the_minima_u½Å": {"HSE06": 2.52, "DD-r²SCAN": 2.61, "HISS": 2.61, "r²SCAN": 2.38}, "longest_move_of_an_atom_Å": {"HSE06": 0.18, "DD-r²SCAN": 0.19, "HISS": 0.19, "r²SCAN": 0.17}, "part_of_each_relaxation_energy_from_ions_beyond_the_cell_eV": 0.28, "states": [{"charge": -2, "net_spin_μB": 1, "structure_in_HSE06": "One Nb lies 0.32 Å from a 7-fold site of Hf, with 6 O at 2.08 to 2.35 Å. A 4-fold site of O is empty, 1.84 Å from the Nb.", "relaxation_energy_eV": {"HSE06": 0.82, "DD-r²SCAN": 0.84, "HISS": 0.86, "r²SCAN": 0.74}, "phonon_energy_meV": {"HSE06": 27, "DD-r²SCAN": 27, "HISS": 28, "r²SCAN": 26}, "Huang_Rhys_factor": {"HSE06": 23.0, "DD-r²SCAN": 24.0, "HISS": 24.0, "r²SCAN": 21.0}}, {"charge": -3, "net_spin_μB": 2, "structure_in_HSE06": "One Nb lies 0.30 Å from a 7-fold site of Hf, with 6 O at 2.07 to 2.36 Å. A 4-fold site of O is empty, 1.86 Å from the Nb.", "relaxation_is_a_rough_one_from_an_extended_curve_in": "HSE06, DD-r²SCAN, HISS and r²SCAN", "relaxation_energy_eV": {"HSE06": 0.7, "DD-r²SCAN": 0.79, "HISS": 0.79, "r²SCAN": 0.62}, "phonon_energy_meV": {"HSE06": 26, "DD-r²SCAN": 27, "HISS": 28, "r²SCAN": 24}, "Huang_Rhys_factor": {"HSE06": 19.0, "DD-r²SCAN": 22.0, "HISS": 22.0, "r²SCAN": 17.0}}], "electron_capture": {"reaction": "Nb_Hf–v_O(-2) + e⁻ → Nb_Hf–v_O(-3)", "centre": "repulsive", "energy_released_eV": {"HSE06": -0.01, "DD-r²SCAN": 0.34, "HISS": 0.06, "r²SCAN": -0.26}, "barrier_on_the_curves_eV": {"DD-r²SCAN": 0.07}, "Marcus's_barrier_eV": {"HSE06": 0.2, "DD-r²SCAN": 0.07, "HISS": 0.18, "r²SCAN": 0.32}, "absorbed_light_that_frees_the_carrier_eV": {"HSE06": 0.81, "DD-r²SCAN": 1.18, "HISS": 0.92, "r²SCAN": 0.48}, "direct_multiphonon_cross_section_at_300_K_cm²": {"HSE06": 3.6e-21, "DD-r²SCAN": 1e-18, "HISS": 7.3e-21, "r²SCAN": 1.1e-23}, "its_range_among_the_hybrids_in_decades": 2.4, "in_HSE06": {"coupling_eV_per_u½Å": 0.067, "coupling_taken_at": "Nb_Hf–v_O(-3)", "Sommerfeld_factor_at_300_K": 0.00016, "coefficient_at_300_K_cm³_per_s": 3.4e-14, "cross_section_cm²": {"150 K": 1.9e-24, "450 K": 9.2e-20}, "its_activation_energy_near_300_K_eV": 0.23}}, "hole_capture": {"reaction": "Nb_Hf–v_O(-3) + h⁺ → Nb_Hf–v_O(-2)", "centre": "attractive", "energy_released_eV": {"HSE06": 5.73, "DD-r²SCAN": 6.24, "HISS": 6.52, "r²SCAN": 4.84}, "barrier_on_the_curves_eV": {"HSE06": "over 2.5", "DD-r²SCAN": "over 2.5", "HISS": "over 2.5", "r²SCAN": "over 2.5"}, "Marcus's_barrier_eV": {"HSE06": "over 2.5", "DD-r²SCAN": "over 2.5", "HISS": "over 2.5", "r²SCAN": "over 2.5"}, "emitted_light_eV": {"HSE06": 4.91, "DD-r²SCAN": 5.4, "HISS": 5.65, "r²SCAN": 4.1}, "its_width_at_0_K_eV": {"HSE06": 0.44, "DD-r²SCAN": 0.43, "HISS": 0.44, "r²SCAN": 0.44}, "doubts_on_the_cross_section": "In HSE06 the capture releases over three times its relaxation energy, where one vibration gives far too little, and other routes usually take over. An attractive centre often captures much faster through its hydrogen-like states.", "direct_multiphonon_cross_section_at_300_K_cm²": {"HSE06": "under 1e-24", "DD-r²SCAN": "under 1e-24", "HISS": "under 1e-24", "r²SCAN": "under 1e-24"}, "in_HSE06": {"coupling_eV_per_u½Å": 0.01, "coupling_taken_at": "Nb_Hf–v_O(-3)", "Sommerfeld_factor_at_300_K": 45.0}}, "agreement_between_methods": {"the_level_lies": {"outside the gap": "HSE06 and r²SCAN", "in the gap's upper half": "DD-r²SCAN and HISS"}, "the_lower_barrier_on_the_curves_is": {"the electron's": "HSE06, DD-r²SCAN, HISS and r²SCAN"}, "the_electron's_capture_is": {"not inverted": "HSE06, DD-r²SCAN, HISS and r²SCAN"}, "the_hole's_capture_is": {"inverted": "HSE06, DD-r²SCAN, HISS and r²SCAN"}, "range_of_λ_among_the_hybrids_as_percent_of_its_mean": 8}, "atoms_in_HSE06": {"orbital_that_takes_the_carrier": "By Löwdin's projections at x = 0.5 and one k-point, which can make like atoms differ, it has 24% on Hf1 (mostly d), 20% on Hf3 (mostly d), 10% on Hf2 (mostly d), 8% on Hf4 (mostly d) and 6% on Nb1 (mostly d), and 8% on the half of the atoms that is furthest from the defect.", "bonds_and_near_distances_that_change_most_Å_from_-2_to_-3": ["Hf3–Hf1 3.381 → 3.229", "O8–Hf6 2.247 → 2.104", "Hf2–Hf1 3.887 → 3.758", "Hf3–Hf2 3.389 → 3.295", "Hf1–O12 2.226 → 2.315", "Hf3–O11 2.080 → 2.144", "O8–Hf1 2.215 → 2.276", "O9–Hf1 2.174 → 2.234", "Hf5–O7 2.290 → 2.241"], "shortest_distances_between_a_vacancy's_neighbours_Å": ["Hf–Nb 3.08 → 3.05 (3.44 in the perfect crystal)", "Hf–Nb 3.10 → 3.08 (3.41 in the perfect crystal)", "Hf–Nb 3.14 → 3.12 (3.46 in the perfect crystal)", "Hf–Hf 3.38 → 3.23 (3.56 in the perfect crystal)", "Hf–Hf 3.39 → 3.30 (3.44 in the perfect crystal)", "Hf–Hf 3.89 → 3.76 (4.02 in the perfect crystal)"], "columns": "atom | place at x = 0, in Å from the defect's middle | move to x = 1, in Å | moments at x = 0 and 1, in μB | Bader charges likewise", "nearest_atoms": ["Nb1 | 0.67 -0.48 -0.40 | 0.02 -0.01 0.00 | 0.80 0.83 | 1.18 1.19", "Hf1 | -1.23 1.87 -0.96 | 0.02 -0.04 0.08 | 0.01 0.27 | 2.40 2.18", "O1 | 1.67 0.04 1.34 | 0.01 0.02 -0.01 | 0.04 0.04 | -1.35 -1.35", "Hf2 | -1.71 -1.05 1.56 | 0.01 0.04 -0.03 | 0.02 0.10 | 2.46 2.41", "Hf3 | 0.46 1.52 1.95 | -0.07 -0.01 -0.04 | -0.02 0.19 | 2.48 2.29", "O2 | 2.10 0.90 -1.32 | 0.01 0.00 0.00 | 0.01 0.01 | -1.33 -1.34", "O3 | -0.20 -2.25 0.62 | 0.01 -0.01 -0.01 | 0.02 0.03 | -1.40 -1.41", "O4 | -0.28 0.43 -2.23 | 0.01 -0.01 0.01 | 0.03 0.03 | -1.40 -1.40", "O5 | 2.62 -1.73 -0.27 | 0.00 -0.01 0.01 | 0.01 0.01 | -1.33 -1.34", "O6 | 0.20 -2.12 -2.02 | 0.01 -0.01 0.00 | 0.02 0.02 | -1.39 -1.40", "O7 | -1.10 0.44 2.95 | -0.03 -0.02 0.06 | 0.00 0.02 | -1.43 -1.44", "O8 | -0.23 3.03 0.64 | 0.14 0.11 -0.03 | -0.01 0.04 | -1.43 -1.46", "O9 | 0.27 3.08 -1.98 | 0.01 0.00 -0.01 | 0.00 0.00 | -1.41 -1.41", "O10 | -2.96 2.63 2.34 | -0.06 0.03 0.05 | 0.00 0.02 | -1.37 -1.37", "Hf4 | -1.77 4.11 1.60 | 0.02 -0.07 -0.03 | 0.00 0.10 | 2.76 2.70", "O11 | 2.20 2.62 2.31 | -0.01 0.02 -0.01 | 0.00 0.00 | -1.37 -1.37", "O12 | -2.04 2.60 -2.90 | -0.01 0.02 0.01 | 0.00 0.00 | -1.36 -1.36", "Hf5 | 0.05 -0.62 4.62 | -0.01 0.01 -0.01 | 0.00 0.01 | 2.76 2.75", "Hf6 | 0.89 4.55 -0.58 | 0.00 0.01 -0.02 | 0.00 0.02 | 2.76 2.75"]}, "curves_in_HSE06": {"columns": "x | Q in u½Å | the cell's energy in eV above its own minimum, of Nb_Hf–v_O(-2) | of Nb_Hf–v_O(-3). Brackets mark a point that the curve leaves out, as one charge's electrons are changing their state there or before it, and a dash one that wasn't obtained.", "points": ["-2.19 | -5.51 | 2.600 | –", "-1.60 | -4.04 | 1.399 | –", "-1.04 | -2.63 | 0.597 | –", "-0.50 | -1.26 | 0.138 | (0.572)", "0.00 | 0.00 | 0.000 | (0.375)", "0.25 | 0.63 | 0.035 | 0.246", "0.50 | 1.26 | 0.140 | 0.119", "0.75 | 1.89 | 0.312 | 0.031", "1.00 | 2.52 | 0.541 | 0.000", "1.53 | 3.85 | 1.146 | 0.162", "2.01 | 5.06 | 1.941 | 0.614", "2.51 | 6.31 | 3.106 | 1.387", "3.07 | 7.72 | 4.899 | 2.631"]}, "host_crystal": {"primitive_cell_Å": ["5.1136 0.0000 -0.0068", "0.0000 5.1816 0.0000", "-0.8647 0.0000 5.2237"], "supercell_matrix": [[-1, 2, -1], [1, 2, 1], [2, -1, -1]], "nearest_image_Å": 12.4, "means_over_directions_in_r²SCAN": {"optical_permittivity": 4.55, "static_permittivity": 17.6, "mean_longitudinal_optical_phonon_meV": 83}, "masses_of_one_band_and_valley_in_HSE06": {"electron": {"density_of_states": 1.6, "harmonic_mean": 1.3}, "hole": {"density_of_states": 3.1, "harmonic_mean": 2.7}}}, "notes_on_the_results": {"notes_with_values_in_HSE06_unless_they_name_another_method": ["This Nb_Hf–v_O(-3) lies 0.20 eV above the lowest that was found at that charge, which lies on site 2 of O's 2 kinds (3 Hf at a mean 2.08 Å in the crystal). The level between the two charges' lowest states, which needs a change of site, is at 5.53 eV from the valence band's edge.", "In HSE06 and r²SCAN the level lies outside the gap, so one of the two charges would give up its carrier to a band."]}, "run_times": ["HSE06 relaxation and search for lower electronic states in our DFT code, 4 runs (143 atoms): 41 to 89 s each on one H200.", "HSE06 in our DFT code: both charges' relaxations, the points of both curves, and the searches for lower electronic states (143 atoms): 278 s on one H200.", "HSE06 relaxation of the perfect supercell, and band edges in the primitive cell, in our DFT code (144 atoms): 19 s on one H200.", "HSE06 electron–phonon couplings with the band edges in our DFT code (143 atoms): 111 s on one H200.", "DD-r²SCAN in our DFT code: both charges' relaxations, the points of both curves, and the searches for lower electronic states (143 atoms): 433 s on one H200.", "DD-r²SCAN relaxation of the perfect supercell, and band edges in the primitive cell, in our DFT code (144 atoms): 17 s on one H200.", "HISS in our DFT code: both charges' relaxations, the points of both curves, and the searches for lower electronic states (143 atoms): 401 s on one H200.", "HISS relaxation of the perfect supercell, and band edges in the primitive cell, in our DFT code (144 atoms): 49 s on one H200.", "r²SCAN in our DFT code: both charges' relaxations, the points of both curves, and the searches for lower electronic states (143 atoms): 976 s on 32 vCPUs (AMD EPYC).", "r²SCAN relaxation of the perfect supercell, and band edges in the primitive cell, in our DFT code (144 atoms): 20 s on 32 vCPUs (AMD EPYC)."]}